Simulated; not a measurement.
{"formula": "SiB6", "space_group": "Pm-3m", "property": "the elastic constants, and the bulk, shear and Young's moduli", "method": {"name": "small strains, starting from the crystal as relaxed in revPBE+D3", "program": "our DFT code", "run_in": "revPBE+D3", "as_run": ["Our DFT code strained the relaxed crystal, in revPBE+D3."], "by_quantity": ["elastic constant C₁₁, elastic constant C₁₂, elastic constant C₁₃, elastic constant C₃₃, elastic constant C₄₄, elastic constant C₆₆: revPBE+D3; from a calculation that gave no moduli"], "in_general": "The cell is strained slightly along each independent direction, its atoms are relaxed, and the elastic constants are read from the stresses, in the ground state's own method and magnetic order. The moduli are Hill's means for a dense polycrystal at 0 K. They say how a perfect crystal gives at first, and nothing of when it yields or breaks. Our DFT code, VASP or ABINIT gives the forces and stresses, and our own scripts fit the constants to them. Outside our DFT code they also relax the atoms, and they correct VASP's stress for its cutoff."}, "notes": ["Our DFT code strained the relaxed crystal, in revPBE+D3."], "caution": "Some of these results are doubtful; see the notes after them.", "values": {"bulk_modulus_in_GPa": null, "shear_modulus_in_GPa": null, "Young's_modulus_in_GPa": null}, "structure": {"cell": {"a": 4.089}, "sites": [["Si", "1a", 0, 0, 0], ["B", "6f", 0.1995, 0.5, 0.5]], "relaxed_in": "revPBE+D3", "starting_structure": "a calculated one from the Materials Project"}, "notes_on_the_results": {"notes": ["Elastic constants in GPa (atoms relaxed under strains of about 1%): C₁₁ = 444, C₁₂ = 35.2, C₄₄ = −13.0.", "The crystal is mechanically unstable, and has no moduli: the strain ε₆ lowers its energy."], "on_the_method": {"caveats": ["The crystal is mechanically unstable, and has no moduli: the strain ε₆ lowers its energy.", "D3's coefficients change steeply with this crystal's size, which may have given it a false cell, energy, modulus or magnetic order.", "This cubic structure comes from an early report, and calculations find it mechanically unstable. Real SiB₆ is a far larger, disordered orthorhombic crystal."]}}, "run_times": {"this_calculation": ["Our DFT code, revPBE+D3 relaxation in a fixed cell for the elastic constants, 2 runs (7 atoms, 17×17×17 k-mesh, 5 steps): 14 to 18 s each on 16 vCPUs (Intel Xeon)."]}}